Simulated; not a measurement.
{"formula": "CdPtCl6", "space_group": "P-31c", "property": "refractive index and optical absorption", "method": {"name": "r²SCAN+rVV10 by independent particles, moved to HSE06's gap, without excitons, local fields, phonons or spin–orbit coupling", "program": "dft", "known_error": "In our tests on 54 crystals with direct gaps over 1.2 eV, it missed the refractive index measured below the gap by 3% on average, while Abbe numbers were about a quarter too high, and absorption near the edge was often only half the measured."}, "notes": ["Local fields would lower the index and the absorption most for light polarised perpendicular to its layers. In our tests on four layered semiconductors, that index less the one within the layers was 0.2 to 0.6 too high, so a large birefringence may be half the real one, and a small one many times too small or of the wrong sign. If p, d or f levels of Pt form a band edge, spin–orbit coupling mixes them, which can brighten a weak or forbidden transition, though not one that parity forbids.", "If this gap lies between the filled and the empty d levels of Pt, excitations within that shell can absorb light far below it.", "The onsets share the error of HSE06's gap. We have no test on such crystals, and in our tests on nine compounds of Pd, Pt or Ir without moments, none an oxide, fluoride or chloride, HSE06 missed the measured gap by 0.3 eV on average, either way.", "Coordinates of k are in the reciprocal axes of the conventional cell.", "The remaining notes are on the crystal's structure and ground state.", "In our tests on compounds of Rh, Ir, Pd, Pt or Au with oxygen or a halogen, the gap in r²SCAN+rVV10 was typically 30 to 50% narrower than HSE06's, which may itself be too wide."], "structure": {"cell": {"a": 6.354, "c": 11.331}, "sites": [["Cd", "2a", 0, 0, 0.25], ["Pt", "2c", "1/3", "2/3", 0.25], ["Cl", "12i", 0.0357, 0.3687, 0.1295]], "relaxed_in": "r²SCAN+rVV10", "starting_structure": "a guess, made by putting other elements into another crystal's structure, and relaxing or resizing it with learned potentials"}, "values": {"refractive_index_at_long_wavelengths": 2.05, "electronic_permittivity": 4.22, "refractive_index_at_589_nm": 2.14, "refractive_index_at_589_nm_by_polarisation": {"across c": 2.15, "along c": 2.13}, "birefringence_at_long_wavelengths": 0.016, "birefringence_at_589_nm": 0.014, "abbe_number": 15, "onset_of_direct_absorption_at_1_per_μm_eV": 3.47, "onset_above_band_gap_eV": 0.09, "onset_of_direct_absorption_at_10_per_μm_eV": 3.66, "direct_absorption_at_589_nm_per_μm": 0, "efficiency_of_an_ideal_solar_cell_0.5_μm_thick_by_direct_absorption_percent": 1.4}, "ground_state": {"method": "r²SCAN+rVV10", "program": "dft", "energy_above_hull_meV_per_atom": 0, "magnetic_order": "none"}, "notes_on_the_results": {"notes": ["Every transition is moved up by 1.08 eV, which makes the least direct gap 3.39 eV, as in HSE06. That is also its band gap, to within 0.02 eV.", "The transition across r²SCAN+rVV10's least direct gap, at a point near k = (0.49, −0.23, 0.43), is forbidden or nearly so: its Kane energy 2|p|²/m is under 0.01 eV. The first transition at that point whose mean Kane energy is 1 eV or more lies 2.38 eV higher.", "The polarisations' onsets lie close together: their spread, from where one reaches 1 per μm to where all do, is 0.03 eV.", "Up to 10 eV, the mean ε₂, smoothed by 0.1 eV, has peaks of 3.7 at 4.3 eV, 4.5 at 5.0 eV, 7.7 at 6.5 eV and 2.5 at 7.9 eV."]}, "run_times": {"this_property": ["HSE06 single point with band energies (16 atoms, 32 k-points, bands at 3 k-points): 23 s on 16 vCPUs (AMD EPYC).", "r²SCAN+rVV10 single point with independent-particle optics (16 atoms, 48 k-points, 163 bands, k·p interpolation between the k-points): 45 s on 4 vCPUs (AMD EPYC).", "r²SCAN+rVV10 single point with independent-particle optics (16 atoms, 48 k-points, 1 k-point for the optics, 38 empty bands): 22 s on 4 vCPUs (AMD EPYC).", "Together these used 11 vCPU-minutes."]}}